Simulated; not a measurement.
{"formula": "V3O5F3", "space_group": "Cc", "property": "surface energy and band edges", "of": {"face": "(3 1 0)", "terminations": ["O (out of VO2), with F (out of VF) at 0.61 Å, F (out of OF) at 0.83 Å, O at 1.14 Å, V (out of V2F) at 1.37 Å, V (out of VO2) at 1.93 Å, half a plane of O at 2.22 Å, O (out of OF) at 2.42 Å, 2 O (out of VO2) at 2.87 Å, O at 3.20 Å, V at 3.35 Å, F (out of VF) at 3.51 Å, F (out of OF) at 3.73 Å, O at 4.03 Å, V2F at 4.30 Å, VO (out of VO2) at 4.79 Å and 2 O at 5.14 Å beneath it as cut", "O (out of VO2), with F at 0.62 Å, F at 0.89 Å, O (out of OF) at 1.12 Å, V (out of VF) at 1.30 Å, V (out of VO2) at 1.82 Å, F (out of OF) at 2.34 Å, half a plane of O at 2.51 Å, 2 O (out of VO2) at 2.91 Å, VF (out of V2F) at 3.36 Å, F at 3.52 Å, F at 3.79 Å, O (out of OF) at 4.02 Å, V (out of VF) at 4.19 Å, V at 4.32 Å, O at 4.47 Å, VO (out of VO2) at 4.77 Å and OF at 5.24 Å beneath it as cut"]}, "method": {"name": "r²SCAN+U (U = 1 eV on V) on a slab", "program": "dft"}, "notes": ["The cut isn't flat, but goes round some atoms.", "The cut breaks 7.0 V–O (2.02 to 2.08 Å) bonds per nm², for the two new faces together.", "The slab's two sides differ, so its energy and stress are their means, and any pair of numbers is in the order of the terminations.", "With a U, the d or f electrons at a face may have several states, and no other was sought.", "The slab is bare and stoichiometric. A learned potential (PET-OMat) chose its cut.", "The remaining notes are on the crystal's structure and ground state.", "r²SCAN+U can choose the wrong magnetic order, or give one to a crystal that really has none.", "A U can give moments to a compound with one d electron that really has none, as it does the metal SrVO₃, and VO₂, whose ions really pair."], "caution": "Some of these results are doubtful; see the notes after them.", "values": {"mean_surface_energy_J_per_m2": null, "ionisation_energy_eV": null, "electron_affinity_eV": null}, "structure": {"cell": {"a": 8.982, "b": 11.379, "c": 4.89, "beta": 91.41}, "sites": [["V", "4a", 0, 0.0898, 0], ["V", "4a", 0.0137, 0.4036, 0.5782], ["V", "4a", 0.2632, 0.1648, 0.5588], ["O", "4a", 0.1328, 0.0711, 0.6992], ["O", "4a", 0.1382, 0.3035, 0.6678], ["O", "4a", 0.3915, 0.169, 0.8732], ["O", "4a", 0.3852, 0.3061, 0.4159], ["O", "4a", 0.4002, 0.0742, 0.3786], ["F", "4a", 0.1204, 0.4616, 0.2692], ["F", "4a", 0.1479, 0.1737, 0.2083], ["F", "4a", 0.4078, 0.4536, 0.8407]], "relaxed_in": "r²SCAN+U (U = 1 eV on V)", "starting_structure": "a calculated one from the Alexandria database", "slab": {"atoms": 132, "thickness_A": 17.4, "surface_cell": {"a": 4.89, "b": 17.65, "gamma": 89.6}}}, "ground_state": {"method": "r²SCAN+U", "program": "dft", "energy_above_hull_meV_per_atom": 47, "magnetic_order": "ferromagnetic"}, "notes_on_the_results": {"notes": ["As cut, the slab has an electric field inside, from a polar cut or from charge that passes between its sides, and it wasn't relaxed. Another termination of this face needn't have one. Such a field tilts a slab's levels, and makes its energy depend on its thickness. So its figures are unreliable, and none is given as a value."], "on_the_method": {"known_error": "None applies, since it gives no value."}}, "run_times": {"this_property": ["The learned potential PET-OMat, first guess at the structure, which DFT may not use (22 atoms): 13 s on 4 vCPUs (AMD EPYC).", "The learned potential PET-OMat, screening and relaxations of candidate slabs, 6 runs: from 2.2 min (at most 96 atoms, 1 face) to 9.4 min (at most 96 atoms, 13 faces) on 16 vCPUs (AMD EPYC), summing to 25 min.", "r²SCAN+U single point, 19 runs (spin-polarised): from 25 s (22 atoms, 120 k-points) to 15 min (132 atoms, 12 k-points, cell with vacuum) on 16 vCPUs (AMD EPYC), summing to 71 min.", "r²SCAN+U single point, 3 runs (spin-polarised, cell with vacuum): from 8.9 min (110 atoms, 60 k-points) to 21 min (132 atoms, 48 k-points) on 32 vCPUs (AMD EPYC), summing to 43 min.", "r²SCAN+U relaxation in a fixed cell, 4 runs (spin-polarised): from 93 s (22 atoms, 144 k-points, 7 steps) to 10 min (44 atoms, 15 k-points, cell with vacuum, 30 steps) on 16 vCPUs (AMD EPYC), summing to 20 min.", "r²SCAN+U single point with band energies, 2 runs (spin-polarised): 18 s (22 atoms, 90 k-points, bands at 1 k-point) and 3.6 min (66 atoms, 24 k-points, bands at 29 k-points, cell with vacuum) on 16 vCPUs (AMD EPYC).", "r²SCAN+U single point with band energies (22 atoms, 30 k-points, bands at 1 k-point, spin-polarised): 22 s on 4 vCPUs (AMD EPYC).", "HSE06 single point with band energies (22 atoms, 30 k-points, bands at 2 k-points, spin-polarised): 58 s on 16 vCPUs (AMD EPYC).", "HSE06 single point (44 atoms, 8 k-points, spin-polarised, cell with vacuum): 54 min on 16 vCPUs (AMD EPYC).", "Together these used 69 vCPU-hours.", "These runs were for 6 cuts of its faces together."]}}